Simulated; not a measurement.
{"series": "A molecule parts over two of the surface's atoms (the etchant: HF; the proton's relay: none; the atoms to which its halves are drawn: a cation and O)", "what_changes": "the surface and its site", "about": "These values are gathered from the members' own records, and the series may have further members that aren't given here. A pair of members is compared in the methods that have both. The methods disagree on it if two put it in opposite orders, each by more than any stated margin, and it's otherwise too close to tell if one is within that margin. Signs are counted likewise. A percentage is null where the mean size is within the margin. Agreement between methods doesn't show that they're right.", "quantities": [{"quantity": "the barrier from the lowest earlier minimum on the surface to the saddle, in eV", "methods_and_checks": ["Plane-wave PAW DFT on slabs in VASP 6.6.1, with no zero-point terms. A learned potential proposed the structures, r²SCAN+rVV10 converged them, and any other method is a single point on those. This sort of step hasn't been checked against measurements. Where 17 saddles from the same search were set against experiments, mostly for small molecules on silicon and metals, r²SCAN+rVV10's energy from the gas was off by 0.38 eV on average (70% of their mean size), and too low in 16. These checks, and any counts of repeated searches, are from calculations in our DFT code, another code. The quickest 26 of 28 steps that were searched afresh in both codes had the same sort of outcome, though in one a search found only a part of the path. Their r²SCAN+rVV10 barriers and other energies differed by a mean 0.018 eV (under 2%), and by at most 0.05 eV but for two reaction energies (0.13 and 0.28 eV), whose searches probably found different products. The other 2 weren't compared. RPBE has no dispersion term, so can put a state that dispersion binds, as it does a large adsorbed molecule, far too high. The methods' agreement is therefore also counted without it."], "members": [{"member": "amorphous Al₂O₃ with 7.2 F per nm²; Al and O", "note": "Its own record lists a doubt. Its path leads to F (on 1 Al) + H (on 1 O), in a form 0.69 eV above the lowest product found in r²SCAN+rVV10. The barrier to that one wasn't calculated.", "r²SCAN+rVV10": 0.39, "HSE06-D3(BJ)": 0.44, "rev-vdW-DF2": 0.42, "RPBE": 0.49}, {"member": "amorphous Ta₂O₅ with 4.7 OH per nm²; Ta and O", "note": "Its own record lists a doubt. Its path leads to F (on 1 Ta) + H (on 1 OH), in a form 0.52 eV above the lowest product found in r²SCAN+rVV10. The barrier to that one wasn't calculated.", "r²SCAN+rVV10": 0.49, "HSE06-D3(BJ)": 0.54, "rev-vdW-DF2": 0.57, "RPBE": 0.69}, {"member": "bare Cu₂O(111); Cu and O", "note": "A path with no barrier was found."}, {"member": "bare MgO(100); Mg and O", "note": "A path with no barrier was found."}, {"member": "bare bixbyite In₂O₃(111); In and O", "note": "A path with no barrier was found."}, {"member": "bare hexagonal La₂O₃(0001); La and O", "note": "A path with no barrier was found."}, {"member": "bare monoclinic ZrO₂(001); Zr and O", "note": "A path with no barrier was found."}, {"member": "bare rutile GeO₂(110); Ge and O", "note": "A path with no barrier was found."}, {"member": "bare wurtzite ZnO(10-10); Zn and O", "note": "A path with no barrier was found."}, {"member": "bare α-Al₂O₃(1-102); Al and O", "note": "A path with no barrier was found."}, {"member": "bare β-Ga₂O₃(010); Ga and O", "note": "A path with no barrier was found."}, {"member": "fluorinated bixbyite In₂O₃(111), with 3.4 bridging F per nm²; In and O", "note": "A path with no barrier was found."}, {"member": "fluorinated bixbyite Y₂O₃(111), with 3.1 bridging F per nm²; Y and O", "note": "A path with no barrier was found."}, {"member": "fluorinated monoclinic ZrO₂(-111), with 18.0 F per nm²; Zr and O", "note": "Its own record lists a doubt. Its path starts after some of the surface's atoms have changed their bonds, whose barrier wasn't calculated.", "r²SCAN+rVV10": 1.01, "HSE06-D3(BJ)": 1.12, "rev-vdW-DF2": 0.99, "RPBE": 0.92}, {"member": "fluorinated monoclinic ZrO₂(001), with 7.5 bridging F per nm²; Zr and O", "note": "A path with no barrier was found."}, {"member": "fluorinated wurtzite ZnO(10-10), with 11.9 F per nm²; Zn and O", "note": "Only a later part of the step has a saddle."}, {"member": "fluorinated β-Ga₂O₃(010), with 2.9 terminal F and 8.7 bridging F per nm²; Ga and O", "note": "Its own record lists a doubt.", "r²SCAN+rVV10": 1.04, "HSE06-D3(BJ)": 1.07, "rev-vdW-DF2": 1.0, "RPBE": 1.06}, {"member": "hydroxylated bixbyite In₂O₃(111), with 3.4 bridging OH per nm²; In and O", "note": "A path with no barrier was found."}, {"member": "hydroxylated hexagonal La₂O₃(0001), with 10.0 OH per nm²; La and O", "note": "A path with no barrier was found."}, {"member": "hydroxylated monoclinic ZrO₂(-111), with 2.3 terminal OH, 2.3 bridging OH and 2.3 H₂O per nm²; Zr and O", "r²SCAN+rVV10": 0.04, "HSE06-D3(BJ)": 0.05, "rev-vdW-DF2": 0.06, "RPBE": 0.07}, {"member": "hydroxylated monoclinic ZrO₂(-111), with 4.5 bridging OH per nm²; Zr and O", "note": "A path with no barrier was found."}, {"member": "hydroxylated monoclinic ZrO₂(001), with 7.5 bridging OH per nm²; Zr and O", "note": "A path with no barrier was found."}, {"member": "hydroxylated α-Al₂O₃(1-102), with 4.1 terminal OH and 4.1 bridging OH per nm²; Al and O", "note": "A path with no barrier was found."}, {"member": "hydroxylated β-Ga₂O₃(010), with 5.8 terminal OH and 5.8 bridging OH per nm²; Ga and O", "note": "It counts from an adsorbed form off the path, and 0.14 eV of it in r²SCAN+rVV10 is only the rise from there to the path's start.", "r²SCAN+rVV10": 0.21, "HSE06-D3(BJ)": 0.23, "rev-vdW-DF2": 0.3, "RPBE": 0.33}], "agreement": {"margin": 0.03, "all methods but RPBE": {"on_each_member's_sign": {"agree": 6, "disagree": 0}, "on_each_pair's_order": {"agree": 14, "disagree": 0, "too_close_to_tell": 1}}, "all methods": {"on_each_member's_sign": {"agree": 6, "disagree": 0}, "on_each_pair's_order": {"agree": 14, "disagree": 1}}, "HSE06-D3(BJ) against r²SCAN+rVV10": {"on_each_member's_sign": {"agree": 6, "disagree": 0}, "on_each_pair's_order": {"agree": 14, "disagree": 0, "too_close_to_tell": 1}, "mean_difference": 0.045, "mean_absolute_difference_as_percent_of_the_mean_size": 8.5, "mean_absolute_difference_in_changes_between_members_as_percent_of_their_mean_size": 8.1}, "rev-vdW-DF2 against r²SCAN+rVV10": {"on_each_member's_sign": {"agree": 6, "disagree": 0}, "on_each_pair's_order": {"agree": 14, "disagree": 0, "too_close_to_tell": 1}, "mean_difference": 0.0267, "mean_absolute_difference_as_percent_of_the_mean_size": 8.8, "mean_absolute_difference_in_changes_between_members_as_percent_of_their_mean_size": 12.8}, "RPBE against r²SCAN+rVV10": {"on_each_member's_sign": {"agree": 6, "disagree": 0}, "on_each_pair's_order": {"agree": 14, "disagree": 0, "too_close_to_tell": 1}, "mean_difference": 0.0633, "mean_absolute_difference_as_percent_of_the_mean_size": 17.6, "mean_absolute_difference_in_changes_between_members_as_percent_of_their_mean_size": 24.3}}}, {"quantity": "the largest rise on the whole way from the reactants to the products, any desorption included, in eV", "methods_and_checks": ["Plane-wave PAW DFT on slabs in VASP 6.6.1, with no zero-point terms. A learned potential proposed the structures, r²SCAN+rVV10 converged them, and any other method is a single point on those. This sort of step hasn't been checked against measurements. Where 17 saddles from the same search were set against experiments, mostly for small molecules on silicon and metals, r²SCAN+rVV10's energy from the gas was off by 0.38 eV on average (70% of their mean size), and too low in 16. These checks, and any counts of repeated searches, are from calculations in our DFT code, another code. The quickest 26 of 28 steps that were searched afresh in both codes had the same sort of outcome, though in one a search found only a part of the path. Their r²SCAN+rVV10 barriers and other energies differed by a mean 0.018 eV (under 2%), and by at most 0.05 eV but for two reaction energies (0.13 and 0.28 eV), whose searches probably found different products. The other 2 weren't compared. RPBE has no dispersion term, so can put a state that dispersion binds, as it does a large adsorbed molecule, far too high. The methods' agreement is therefore also counted without it."], "members": [{"member": "amorphous Al₂O₃ with 7.2 F per nm²; Al and O", "note": "Its own record lists a doubt. Its path leads to F (on 1 Al) + H (on 1 O), in a form 0.69 eV above the lowest product found in r²SCAN+rVV10. The barrier to that one wasn't calculated.", "r²SCAN+rVV10": 0.39, "HSE06-D3(BJ)": 0.44, "rev-vdW-DF2": 0.42, "RPBE": 0.49}, {"member": "amorphous Ta₂O₅ with 4.7 OH per nm²; Ta and O", "note": "Its own record lists a doubt. Its path leads to F (on 1 Ta) + H (on 1 OH), in a form 0.52 eV above the lowest product found in r²SCAN+rVV10. The barrier to that one wasn't calculated.", "r²SCAN+rVV10": 0.49, "HSE06-D3(BJ)": 0.54, "rev-vdW-DF2": 0.57, "RPBE": 0.69}, {"member": "bare Cu₂O(111); Cu and O", "note": "No saddle was found. Its own record lists a doubt.", "r²SCAN+rVV10": 0.0}, {"member": "bare MgO(100); Mg and O", "note": "No saddle was found.", "r²SCAN+rVV10": 0.0}, {"member": "bare bixbyite In₂O₃(111); In and O", "note": "No saddle was found.", "r²SCAN+rVV10": 0.0}, {"member": "bare hexagonal La₂O₃(0001); La and O", "note": "No saddle was found.", "r²SCAN+rVV10": 0.0}, {"member": "bare monoclinic ZrO₂(001); Zr and O", "note": "No saddle was found.", "r²SCAN+rVV10": 0.0}, {"member": "bare rutile GeO₂(110); Ge and O", "note": "No saddle was found. Its own record lists a doubt.", "r²SCAN+rVV10": 0.0}, {"member": "bare wurtzite ZnO(10-10); Zn and O", "note": "No saddle was found.", "r²SCAN+rVV10": 0.0}, {"member": "bare α-Al₂O₃(1-102); Al and O", "note": "No saddle was found.", "r²SCAN+rVV10": 0.0}, {"member": "bare β-Ga₂O₃(010); Ga and O", "note": "No saddle was found.", "r²SCAN+rVV10": 0.0}, {"member": "fluorinated bixbyite In₂O₃(111), with 3.4 bridging F per nm²; In and O", "note": "A path with no barrier was found. The rise from the adsorbed complex is unknown."}, {"member": "fluorinated bixbyite Y₂O₃(111), with 3.1 bridging F per nm²; Y and O", "note": "No saddle was found.", "r²SCAN+rVV10": 0.0}, {"member": "fluorinated monoclinic ZrO₂(-111), with 18.0 F per nm²; Zr and O", "note": "Its own record lists a doubt. Its path starts after some of the surface's atoms have changed their bonds, whose barrier wasn't calculated.", "r²SCAN+rVV10": 1.01, "HSE06-D3(BJ)": 1.12, "rev-vdW-DF2": 0.99, "RPBE": 0.92}, {"member": "fluorinated monoclinic ZrO₂(001), with 7.5 bridging F per nm²; Zr and O", "note": "No saddle was found.", "r²SCAN+rVV10": 0.0}, {"member": "fluorinated wurtzite ZnO(10-10), with 11.9 F per nm²; Zn and O", "note": "Only a later part of the step has a saddle."}, {"member": "fluorinated β-Ga₂O₃(010), with 2.9 terminal F and 8.7 bridging F per nm²; Ga and O", "note": "Its own record lists a doubt.", "r²SCAN+rVV10": 1.04, "HSE06-D3(BJ)": 1.07, "rev-vdW-DF2": 1.0, "RPBE": 1.06}, {"member": "hydroxylated bixbyite In₂O₃(111), with 3.4 bridging OH per nm²; In and O", "note": "A path with no barrier was found. The rise from the adsorbed complex is unknown."}, {"member": "hydroxylated hexagonal La₂O₃(0001), with 10.0 OH per nm²; La and O", "note": "A path with no barrier was found. The rise from the adsorbed complex is unknown."}, {"member": "hydroxylated monoclinic ZrO₂(-111), with 2.3 terminal OH, 2.3 bridging OH and 2.3 H₂O per nm²; Zr and O", "r²SCAN+rVV10": 0.04, "HSE06-D3(BJ)": 0.05, "rev-vdW-DF2": 0.06, "RPBE": 0.07}, {"member": "hydroxylated monoclinic ZrO₂(-111), with 4.5 bridging OH per nm²; Zr and O", "note": "A path with no barrier was found. The rise from the adsorbed complex is unknown."}, {"member": "hydroxylated monoclinic ZrO₂(001), with 7.5 bridging OH per nm²; Zr and O", "note": "A path with no barrier was found. The rise from the adsorbed complex is unknown."}, {"member": "hydroxylated α-Al₂O₃(1-102), with 4.1 terminal OH and 4.1 bridging OH per nm²; Al and O", "note": "No saddle was found.", "r²SCAN+rVV10": 0.0}, {"member": "hydroxylated β-Ga₂O₃(010), with 5.8 terminal OH and 5.8 bridging OH per nm²; Ga and O", "note": "It counts from an adsorbed form off the path, and 0.14 eV of it in r²SCAN+rVV10 is only the rise from there to the path's start.", "r²SCAN+rVV10": 0.21, "HSE06-D3(BJ)": 0.23, "rev-vdW-DF2": 0.3, "RPBE": 0.33}], "agreement": {"margin": 0.03, "all methods but RPBE": {"on_each_member's_sign": {"agree": 6, "disagree": 0}, "on_each_pair's_order": {"agree": 14, "disagree": 0, "too_close_to_tell": 1}}, "all methods": {"on_each_member's_sign": {"agree": 6, "disagree": 0}, "on_each_pair's_order": {"agree": 14, "disagree": 1}}, "HSE06-D3(BJ) against r²SCAN+rVV10": {"on_each_member's_sign": {"agree": 6, "disagree": 0}, "on_each_pair's_order": {"agree": 14, "disagree": 0, "too_close_to_tell": 1}, "mean_difference": 0.045, "mean_absolute_difference_as_percent_of_the_mean_size": 8.5, "mean_absolute_difference_in_changes_between_members_as_percent_of_their_mean_size": 8.1}, "rev-vdW-DF2 against r²SCAN+rVV10": {"on_each_member's_sign": {"agree": 6, "disagree": 0}, "on_each_pair's_order": {"agree": 14, "disagree": 0, "too_close_to_tell": 1}, "mean_difference": 0.0267, "mean_absolute_difference_as_percent_of_the_mean_size": 8.8, "mean_absolute_difference_in_changes_between_members_as_percent_of_their_mean_size": 12.8}, "RPBE against r²SCAN+rVV10": {"on_each_member's_sign": {"agree": 6, "disagree": 0}, "on_each_pair's_order": {"agree": 14, "disagree": 0, "too_close_to_tell": 1}, "mean_difference": 0.0633, "mean_absolute_difference_as_percent_of_the_mean_size": 17.6, "mean_absolute_difference_in_changes_between_members_as_percent_of_their_mean_size": 24.3}}}, {"quantity": "the saddle's energy from the gas, in eV", "methods_and_checks": ["Plane-wave PAW DFT on slabs in VASP 6.6.1, with no zero-point terms. A learned potential proposed the structures, r²SCAN+rVV10 converged them, and any other method is a single point on those. This sort of step hasn't been checked against measurements. Where 17 saddles from the same search were set against experiments, mostly for small molecules on silicon and metals, r²SCAN+rVV10's energy from the gas was off by 0.38 eV on average (70% of their mean size), and too low in 16. These checks, and any counts of repeated searches, are from calculations in our DFT code, another code. The quickest 26 of 28 steps that were searched afresh in both codes had the same sort of outcome, though in one a search found only a part of the path. Their r²SCAN+rVV10 barriers and other energies differed by a mean 0.018 eV (under 2%), and by at most 0.05 eV but for two reaction energies (0.13 and 0.28 eV), whose searches probably found different products. The other 2 weren't compared. RPBE has no dispersion term, so can put a state that dispersion binds, as it does a large adsorbed molecule, far too high. The methods' agreement is therefore also counted without it."], "members": [{"member": "amorphous Al₂O₃ with 7.2 F per nm²; Al and O", "note": "Its own record lists a doubt. Its path leads to F (on 1 Al) + H (on 1 O), in a form 0.69 eV above the lowest product found in r²SCAN+rVV10. The barrier to that one wasn't calculated.", "r²SCAN+rVV10": -0.62, "HSE06-D3(BJ)": -0.46, "rev-vdW-DF2": -0.5, "RPBE": -0.13}, {"member": "amorphous Ta₂O₅ with 4.7 OH per nm²; Ta and O", "note": "Its own record lists a doubt. Its path leads to F (on 1 Ta) + H (on 1 OH), in a form 0.52 eV above the lowest product found in r²SCAN+rVV10. The barrier to that one wasn't calculated.", "r²SCAN+rVV10": -0.56, "HSE06-D3(BJ)": -0.41, "rev-vdW-DF2": -0.44, "RPBE": -0.01}, {"member": "bare Cu₂O(111); Cu and O", "note": "A path with no barrier was found."}, {"member": "bare MgO(100); Mg and O", "note": "A path with no barrier was found."}, {"member": "bare bixbyite In₂O₃(111); In and O", "note": "A path with no barrier was found."}, {"member": "bare hexagonal La₂O₃(0001); La and O", "note": "A path with no barrier was found."}, {"member": "bare monoclinic ZrO₂(001); Zr and O", "note": "A path with no barrier was found."}, {"member": "bare rutile GeO₂(110); Ge and O", "note": "A path with no barrier was found."}, {"member": "bare wurtzite ZnO(10-10); Zn and O", "note": "A path with no barrier was found."}, {"member": "bare α-Al₂O₃(1-102); Al and O", "note": "A path with no barrier was found."}, {"member": "bare β-Ga₂O₃(010); Ga and O", "note": "A path with no barrier was found."}, {"member": "fluorinated bixbyite In₂O₃(111), with 3.4 bridging F per nm²; In and O", "note": "A path with no barrier was found."}, {"member": "fluorinated bixbyite Y₂O₃(111), with 3.1 bridging F per nm²; Y and O", "note": "A path with no barrier was found."}, {"member": "fluorinated monoclinic ZrO₂(-111), with 18.0 F per nm²; Zr and O", "note": "Its own record lists a doubt. Its path starts after some of the surface's atoms have changed their bonds, whose barrier wasn't calculated.", "r²SCAN+rVV10": 0.22, "HSE06-D3(BJ)": 0.46, "rev-vdW-DF2": 0.37, "RPBE": 0.93}, {"member": "fluorinated monoclinic ZrO₂(001), with 7.5 bridging F per nm²; Zr and O", "note": "A path with no barrier was found."}, {"member": "fluorinated wurtzite ZnO(10-10), with 11.9 F per nm²; Zn and O", "note": "Only a later part of the step has a saddle."}, {"member": "fluorinated β-Ga₂O₃(010), with 2.9 terminal F and 8.7 bridging F per nm²; Ga and O", "note": "Its own record lists a doubt.", "r²SCAN+rVV10": -0.35, "HSE06-D3(BJ)": -0.11, "rev-vdW-DF2": -0.17, "RPBE": 0.34}, {"member": "hydroxylated bixbyite In₂O₃(111), with 3.4 bridging OH per nm²; In and O", "note": "A path with no barrier was found."}, {"member": "hydroxylated hexagonal La₂O₃(0001), with 10.0 OH per nm²; La and O", "note": "A path with no barrier was found."}, {"member": "hydroxylated monoclinic ZrO₂(-111), with 2.3 terminal OH, 2.3 bridging OH and 2.3 H₂O per nm²; Zr and O", "r²SCAN+rVV10": -0.78, "HSE06-D3(BJ)": -0.72, "rev-vdW-DF2": -0.66, "RPBE": -0.27}, {"member": "hydroxylated monoclinic ZrO₂(-111), with 4.5 bridging OH per nm²; Zr and O", "note": "A path with no barrier was found."}, {"member": "hydroxylated monoclinic ZrO₂(001), with 7.5 bridging OH per nm²; Zr and O", "note": "A path with no barrier was found."}, {"member": "hydroxylated α-Al₂O₃(1-102), with 4.1 terminal OH and 4.1 bridging OH per nm²; Al and O", "note": "A path with no barrier was found."}, {"member": "hydroxylated β-Ga₂O₃(010), with 5.8 terminal OH and 5.8 bridging OH per nm²; Ga and O", "r²SCAN+rVV10": -0.67, "HSE06-D3(BJ)": -0.55, "rev-vdW-DF2": -0.56, "RPBE": -0.21}], "agreement": {"margin": 0.03, "all methods but RPBE": {"on_each_member's_sign": {"agree": 6, "disagree": 0}, "on_each_pair's_order": {"agree": 15, "disagree": 0}}, "all methods": {"on_each_member's_sign": {"agree": 4, "disagree": 1, "too_close_to_tell": 1}, "on_each_pair's_order": {"agree": 15, "disagree": 0}}, "HSE06-D3(BJ) against r²SCAN+rVV10": {"on_each_member's_sign": {"agree": 6, "disagree": 0}, "on_each_pair's_order": {"agree": 15, "disagree": 0}, "mean_difference": 0.162, "mean_absolute_difference_as_percent_of_the_mean_size": 30.3, "mean_absolute_difference_in_changes_between_members_as_percent_of_their_mean_size": 21.1}, "rev-vdW-DF2 against r²SCAN+rVV10": {"on_each_member's_sign": {"agree": 6, "disagree": 0}, "on_each_pair's_order": {"agree": 15, "disagree": 0}, "mean_difference": 0.133, "mean_absolute_difference_as_percent_of_the_mean_size": 25.0, "mean_absolute_difference_in_changes_between_members_as_percent_of_their_mean_size": 7.3}, "RPBE against r²SCAN+rVV10": {"on_each_member's_sign": {"agree": 4, "disagree": 1, "too_close_to_tell": 1}, "on_each_pair's_order": {"agree": 15, "disagree": 0}, "mean_difference": 0.568, "mean_absolute_difference_as_percent_of_the_mean_size": 106.6, "mean_absolute_difference_in_changes_between_members_as_percent_of_their_mean_size": 31.4}}}, {"quantity": "the adsorption energy, in eV", "methods_and_checks": ["Plane-wave PAW DFT on slabs in VASP 6.6.1, with no zero-point terms. A learned potential proposed the structures, r²SCAN+rVV10 converged them, and any other method is a single point on those. This sort of step hasn't been checked against measurements. Where 17 saddles from the same search were set against experiments, mostly for small molecules on silicon and metals, r²SCAN+rVV10's energy from the gas was off by 0.38 eV on average (70% of their mean size), and too low in 16. These checks, and any counts of repeated searches, are from calculations in our DFT code, another code. The quickest 26 of 28 steps that were searched afresh in both codes had the same sort of outcome, though in one a search found only a part of the path. Their r²SCAN+rVV10 barriers and other energies differed by a mean 0.018 eV (under 2%), and by at most 0.05 eV but for two reaction energies (0.13 and 0.28 eV), whose searches probably found different products. The other 2 weren't compared. RPBE has no dispersion term, so can put a state that dispersion binds, as it does a large adsorbed molecule, far too high. The methods' agreement is therefore also counted without it."], "members": [{"member": "amorphous Al₂O₃ with 7.2 F per nm²; Al and O", "note": "Its own record lists a doubt.", "r²SCAN+rVV10": -1.01, "HSE06-D3(BJ)": -0.9, "rev-vdW-DF2": -0.92, "RPBE": -0.62}, {"member": "amorphous Ta₂O₅ with 4.7 OH per nm²; Ta and O", "note": "Its own record lists a doubt.", "r²SCAN+rVV10": -1.05, "HSE06-D3(BJ)": -0.95, "rev-vdW-DF2": -1.0, "RPBE": -0.7}, {"member": "fluorinated bixbyite In₂O₃(111), with 3.4 bridging F per nm²; In and O", "r²SCAN+rVV10": -1.12, "HSE06-D3(BJ)": -1.07, "rev-vdW-DF2": -0.94, "RPBE": -0.55}, {"member": "fluorinated monoclinic ZrO₂(-111), with 18.0 F per nm²; Zr and O", "note": "Its own record lists a doubt. Its path starts after some of the surface's atoms have changed their bonds, whose barrier wasn't calculated.", "r²SCAN+rVV10": -0.79, "HSE06-D3(BJ)": -0.67, "rev-vdW-DF2": -0.62, "RPBE": 0.01}, {"member": "fluorinated wurtzite ZnO(10-10), with 11.9 F per nm²; Zn and O", "note": "Its own record lists a doubt. Its path starts with one bond already parted, for which no saddle was located.", "r²SCAN+rVV10": -0.62, "HSE06-D3(BJ)": -0.43, "rev-vdW-DF2": -0.41, "RPBE": 0.06}, {"member": "fluorinated β-Ga₂O₃(010), with 2.9 terminal F and 8.7 bridging F per nm²; Ga and O", "note": "Its own record lists a doubt.", "r²SCAN+rVV10": -1.39, "HSE06-D3(BJ)": -1.18, "rev-vdW-DF2": -1.16, "RPBE": -0.71}, {"member": "hydroxylated bixbyite In₂O₃(111), with 3.4 bridging OH per nm²; In and O", "r²SCAN+rVV10": -1.05, "HSE06-D3(BJ)": -0.97, "rev-vdW-DF2": -0.95, "RPBE": -0.62}, {"member": "hydroxylated hexagonal La₂O₃(0001), with 10.0 OH per nm²; La and O", "note": "Its own record lists a doubt.", "r²SCAN+rVV10": -1.1, "HSE06-D3(BJ)": -1.06, "rev-vdW-DF2": -1.03, "RPBE": -0.74}, {"member": "hydroxylated monoclinic ZrO₂(-111), with 2.3 terminal OH, 2.3 bridging OH and 2.3 H₂O per nm²; Zr and O", "r²SCAN+rVV10": -0.82, "HSE06-D3(BJ)": -0.77, "rev-vdW-DF2": -0.72, "RPBE": -0.34}, {"member": "hydroxylated monoclinic ZrO₂(-111), with 4.5 bridging OH per nm²; Zr and O", "note": "Its own record lists a doubt.", "r²SCAN+rVV10": -0.99, "HSE06-D3(BJ)": -0.87, "rev-vdW-DF2": -0.87, "RPBE": -0.39}, {"member": "hydroxylated monoclinic ZrO₂(001), with 7.5 bridging OH per nm²; Zr and O", "r²SCAN+rVV10": -0.71, "HSE06-D3(BJ)": -0.67, "rev-vdW-DF2": -0.63, "RPBE": -0.29}, {"member": "hydroxylated β-Ga₂O₃(010), with 5.8 terminal OH and 5.8 bridging OH per nm²; Ga and O", "r²SCAN+rVV10": -0.89, "HSE06-D3(BJ)": -0.78, "rev-vdW-DF2": -0.86, "RPBE": -0.53}], "agreement": {"margin": 0.03, "all methods but RPBE": {"on_each_member's_sign": {"agree": 12, "disagree": 0}, "on_each_pair's_order": {"agree": 54, "disagree": 1, "too_close_to_tell": 11}}, "all methods": {"on_each_member's_sign": {"agree": 10, "disagree": 1, "too_close_to_tell": 1}, "on_each_pair's_order": {"agree": 51, "disagree": 5, "too_close_to_tell": 10}}, "HSE06-D3(BJ) against r²SCAN+rVV10": {"on_each_member's_sign": {"agree": 12, "disagree": 0}, "on_each_pair's_order": {"agree": 60, "disagree": 0, "too_close_to_tell": 6}, "mean_difference": 0.102, "mean_absolute_difference_as_percent_of_the_mean_size": 10.6, "mean_absolute_difference_in_changes_between_members_as_percent_of_their_mean_size": 26.0}, "rev-vdW-DF2 against r²SCAN+rVV10": {"on_each_member's_sign": {"agree": 12, "disagree": 0}, "on_each_pair's_order": {"agree": 55, "disagree": 1, "too_close_to_tell": 10}, "mean_difference": 0.119, "mean_absolute_difference_as_percent_of_the_mean_size": 12.4, "mean_absolute_difference_in_changes_between_members_as_percent_of_their_mean_size": 31.0}, "RPBE against r²SCAN+rVV10": {"on_each_member's_sign": {"agree": 10, "disagree": 1, "too_close_to_tell": 1}, "on_each_pair's_order": {"agree": 53, "disagree": 5, "too_close_to_tell": 8}, "mean_difference": 0.51, "mean_absolute_difference_as_percent_of_the_mean_size": 53.0, "mean_absolute_difference_in_changes_between_members_as_percent_of_their_mean_size": 72.7}}}, {"quantity": "the reaction energy, in eV", "methods_and_checks": ["Plane-wave PAW DFT on slabs in VASP 6.6.1, with no zero-point terms. A learned potential proposed the structures, r²SCAN+rVV10 converged them, and any other method is a single point on those. This sort of step hasn't been checked against measurements. Where 17 saddles from the same search were set against experiments, mostly for small molecules on silicon and metals, r²SCAN+rVV10's energy from the gas was off by 0.38 eV on average (70% of their mean size), and too low in 16. These checks, and any counts of repeated searches, are from calculations in our DFT code, another code. The quickest 26 of 28 steps that were searched afresh in both codes had the same sort of outcome, though in one a search found only a part of the path. Their r²SCAN+rVV10 barriers and other energies differed by a mean 0.018 eV (under 2%), and by at most 0.05 eV but for two reaction energies (0.13 and 0.28 eV), whose searches probably found different products. The other 2 weren't compared. RPBE has no dispersion term, so can put a state that dispersion binds, as it does a large adsorbed molecule, far too high. The methods' agreement is therefore also counted without it."], "members": [{"member": "amorphous Al₂O₃ with 7.2 F per nm²; Al and O", "note": "Its own record lists a doubt. Its path ends as F (on 1 Al) + H (on 1 O), with the surface's O56–Al89 and O78–Al89 parted. It's to the lowest product found, which is at another bond or site than the path. The path's own is -1.40 eV in r²SCAN+rVV10. The lowest product also has Al63–F102 and Al75–F101 formed, and Al75–O90 and Al84–F100 parted, which its energy includes.", "r²SCAN+rVV10": -2.09, "HSE06-D3(BJ)": -1.94, "rev-vdW-DF2": -1.85, "RPBE": -1.48}, {"member": "amorphous Ta₂O₅ with 4.7 OH per nm²; Ta and O", "note": "Its own record lists a doubt. Its path ends as F (on 1 Ta) + H (on 1 OH). It's to the lowest product found, which is at another bond or site than the path. The path's own is -0.75 eV in r²SCAN+rVV10. ", "r²SCAN+rVV10": -1.27, "HSE06-D3(BJ)": -1.08, "rev-vdW-DF2": -1.16, "RPBE": -0.86}, {"member": "bare Cu₂O(111); Cu and O", "note": "Its own record lists a doubt. Its path ends as F (on 1 Cu) + H (on 1 O), with the surface's Cu77–Cu91, Cu78–Cu86 and Cu79–Cu89 formed, and Cu57–Cu78, Cu58–Cu77, Cu77–Cu86, Cu77–Cu89, Cu78–Cu85 and Cu79–Cu91 parted. This value counts from a form of the surface 0.12 eV below the prepared one in r²SCAN+rVV10. ", "r²SCAN+rVV10": -0.98, "HSE06-D3(BJ)": -1.02, "rev-vdW-DF2": -0.79, "RPBE": -0.5}, {"member": "bare MgO(100); Mg and O", "note": "Its path ends as F (on 1 Mg) + H (on 1 O).", "r²SCAN+rVV10": -1.16, "HSE06-D3(BJ)": -1.11, "rev-vdW-DF2": -1.0, "RPBE": -0.67}, {"member": "bare bixbyite In₂O₃(111); In and O", "note": "Its path ends as F (on 2 In) + H (on 1 O).", "r²SCAN+rVV10": -2.16, "HSE06-D3(BJ)": -1.96, "rev-vdW-DF2": -1.86, "RPBE": -1.47}, {"member": "bare hexagonal La₂O₃(0001); La and O", "note": "Its path ends as F (on 1 La) + H (on 1 O). It's to the lowest product found, which is at another bond or site than the path. The path's own is -1.43 eV in r²SCAN+rVV10. The lowest product also has La55–O82 formed, which its energy includes.", "r²SCAN+rVV10": -1.64, "HSE06-D3(BJ)": -1.56, "rev-vdW-DF2": -1.42, "RPBE": -1.04}, {"member": "bare monoclinic ZrO₂(001); Zr and O", "note": "Its path ends as F (on 1 Zr) + H (on 1 O), with the surface's Zr87–O92 formed, and Zr85–O92 parted.", "r²SCAN+rVV10": -2.99, "HSE06-D3(BJ)": -3.05, "rev-vdW-DF2": -2.73, "RPBE": -2.25}, {"member": "bare rutile GeO₂(110); Ge and O", "note": "Its own record lists a doubt. Its path ends as F (on 1 Ge) + H (on 1 O).", "r²SCAN+rVV10": -1.96, "HSE06-D3(BJ)": -1.79, "rev-vdW-DF2": -1.65, "RPBE": -1.1}, {"member": "bare wurtzite ZnO(10-10); Zn and O", "note": "Its path ends as F (on 1 Zn) + H (on 1 O).", "r²SCAN+rVV10": -1.55, "HSE06-D3(BJ)": -1.47, "rev-vdW-DF2": -1.38, "RPBE": -1.1}, {"member": "bare α-Al₂O₃(1-102); Al and O", "note": "Its path ends as F (on 1 Al) + H (on 1 O).", "r²SCAN+rVV10": -2.26, "HSE06-D3(BJ)": -2.11, "rev-vdW-DF2": -2.1, "RPBE": -1.75}, {"member": "bare β-Ga₂O₃(010); Ga and O", "note": "Its path ends as F (on 1 Ga) + H (on 1 O). It's to the lowest product found, which is at another bond or site than the path. The path's own is -2.20 eV in r²SCAN+rVV10.", "r²SCAN+rVV10": -2.51, "HSE06-D3(BJ)": -2.33, "rev-vdW-DF2": -2.17, "RPBE": -1.79}, {"member": "fluorinated bixbyite In₂O₃(111), with 3.4 bridging F per nm²; In and O", "note": "Its path ends as F (on 1 In) + H (on 1 O). It's to the lowest product found, which is at another bond or site than the path. The path's own is -1.17 eV in r²SCAN+rVV10. ", "r²SCAN+rVV10": -1.33, "HSE06-D3(BJ)": -1.12, "rev-vdW-DF2": -1.09, "RPBE": -0.7}, {"member": "fluorinated bixbyite Y₂O₃(111), with 3.1 bridging F per nm²; Y and O", "note": "Its path ends as F (on 3 Y) + H (on 1 O).", "r²SCAN+rVV10": -2.39, "HSE06-D3(BJ)": -2.31, "rev-vdW-DF2": -2.19, "RPBE": -1.83}, {"member": "fluorinated monoclinic ZrO₂(-111), with 18.0 F per nm²; Zr and O", "note": "Its own record lists a doubt. Its path starts after some of the surface's atoms have changed their bonds, whose barrier wasn't calculated. Its path ends as F (on 1 Zr) + H (on 1 O), with the surface's Zr104–F129 and Zr108–F131 formed, and O90–Zr108 and Zr106–F124 parted.", "r²SCAN+rVV10": -0.02, "HSE06-D3(BJ)": 0.2, "rev-vdW-DF2": 0.18, "RPBE": 0.8}, {"member": "fluorinated monoclinic ZrO₂(001), with 7.5 bridging F per nm²; Zr and O", "note": "Its path ends as F (on 1 Zr) + H (on 1 O).", "r²SCAN+rVV10": -1.52, "HSE06-D3(BJ)": -1.41, "rev-vdW-DF2": -1.33, "RPBE": -0.87}, {"member": "fluorinated wurtzite ZnO(10-10), with 11.9 F per nm²; Zn and O", "note": "Its own record lists a doubt. Its path ends as F (on 3 Zn) + H (on 1 O), with the surface's O119–Zn135 parted. It's to the lowest product found, which is at another bond or site than the path. The path's own is -1.14 eV in r²SCAN+rVV10. The lowest product also has Zn90–F121 and F107–Zn134 formed, and F107–Zn131 and Zn113–F121 parted, which its energy includes.", "r²SCAN+rVV10": -1.3, "HSE06-D3(BJ)": -1.01, "rev-vdW-DF2": -0.9, "RPBE": -0.28}, {"member": "fluorinated β-Ga₂O₃(010), with 2.9 terminal F and 8.7 bridging F per nm²; Ga and O", "note": "Its own record lists a doubt. Its path ends as F (on 1 Ga) + H (on 1 O). It's to the lowest product found, which is at another bond or site than the path. The path's own is -0.60 eV in r²SCAN+rVV10.", "r²SCAN+rVV10": -0.96, "HSE06-D3(BJ)": -0.79, "rev-vdW-DF2": -0.73, "RPBE": -0.32}, {"member": "hydroxylated bixbyite In₂O₃(111), with 3.4 bridging OH per nm²; In and O", "note": "Its path ends as F (on 1 In) + H (on 1 O).", "r²SCAN+rVV10": -1.55, "HSE06-D3(BJ)": -1.47, "rev-vdW-DF2": -1.29, "RPBE": -0.89}, {"member": "hydroxylated hexagonal La₂O₃(0001), with 10.0 OH per nm²; La and O", "note": "Its own record lists a doubt. Its path ends as F (on 1 La) + H (on 1 OH), with the surface's La73–O102 parted. It's to the lowest product found, which is at another bond or site than the path. The path's own is -1.19 eV in r²SCAN+rVV10. The lowest product also has O65–La81 formed, and La55–O82, O65–La77 and La81–O102 parted, which its energy includes.", "HSE06-D3(BJ)": -1.79, "rev-vdW-DF2": -1.71, "RPBE": -1.27}, {"member": "hydroxylated monoclinic ZrO₂(-111), with 2.3 terminal OH, 2.3 bridging OH and 2.3 H₂O per nm²; Zr and O", "note": "Its path ends as F (on 1 Zr) + H (on 1 O). It's to the lowest product found. The path's own is -1.63 eV in r²SCAN+rVV10.", "r²SCAN+rVV10": -1.7, "HSE06-D3(BJ)": -1.65, "rev-vdW-DF2": -1.44, "RPBE": -0.93}, {"member": "hydroxylated monoclinic ZrO₂(-111), with 4.5 bridging OH per nm²; Zr and O", "note": "Its own record lists a doubt. Its path ends as F (on 1 Zr) + H (on 1 O). It's to the lowest product found, which is at another bond or site than the path. The path's own is -1.37 eV in r²SCAN+rVV10. The lowest product also has Zr100–O107 and Zr103–O119 parted, which its energy includes.", "r²SCAN+rVV10": -1.48, "HSE06-D3(BJ)": -1.56, "rev-vdW-DF2": -1.3, "RPBE": -1.0}, {"member": "hydroxylated monoclinic ZrO₂(001), with 7.5 bridging OH per nm²; Zr and O", "note": "Its path ends as F (on 1 Zr) + H (on 1 O).", "r²SCAN+rVV10": -1.57, "HSE06-D3(BJ)": -1.45, "rev-vdW-DF2": -1.37, "RPBE": -0.85}, {"member": "hydroxylated α-Al₂O₃(1-102), with 4.1 terminal OH and 4.1 bridging OH per nm²; Al and O", "note": "Its path ends as F (on 1 Al) + H (on 1 O).", "r²SCAN+rVV10": -2.23, "HSE06-D3(BJ)": -2.04, "rev-vdW-DF2": -2.02, "RPBE": -1.5}, {"member": "hydroxylated β-Ga₂O₃(010), with 5.8 terminal OH and 5.8 bridging OH per nm²; Ga and O", "note": "Its path ends as F (on 1 Ga) + H (on 1 O).", "r²SCAN+rVV10": -1.31, "HSE06-D3(BJ)": -1.07, "rev-vdW-DF2": -1.08, "RPBE": -0.55}]}]}